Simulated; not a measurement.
{"formula": "Na2ZrGeSe4", "space_group": "P2/m", "property": "band gap", "method": {"name": "HSE06, without phonons or spin–orbit coupling, but for the values that name the coupling", "program": "dft", "known_error": "In our tests on 27 semiconductors to which it gave under 1 eV, HSE06 missed the measured gap by 0.2 eV on average."}, "notes": ["Coordinates of k are in the reciprocal axes of the conventional cell."], "structure": {"cell": {"a": 6.979, "b": 3.965, "c": 7.163, "beta": 107.91}, "sites": [["Na", "1a", 0, 0, 0], ["Na", "1e", 0.5, 0.5, 0], ["Zr", "1f", 0, 0.5, 0.5], ["Ge", "1g", 0.5, 0, 0.5], ["Se", "2m", 0.2338, 0, 0.7191], ["Se", "2n", 0.2487, 0.5, 0.2797]], "relaxed_in": "r²SCAN", "starting_structure": "a calculated one from the Alexandria database"}, "values": {"band_gap_eV": 0.73, "gap_type": "indirect", "valence_top_at": "zone-boundary point k = (0.5, 0, 0)", "conduction_bottom_at": "Γ", "least_direct_gap_eV": 0.87, "least_direct_gap_at": "zone-boundary point k = (0.5, 0, −0.5)", "band_gap_with_spin_orbit_eV": 0.72}, "ground_state": {"method": "r²SCAN", "program": "dft", "energy_above_hull_meV_per_atom": 35, "band_gap_eV": 0.38, "magnetic_order": "none"}, "notes_on_the_results": {"notes": ["The gap with spin–orbit coupling is HSE06's, less the 0.01 eV that the coupling takes from the gap in r²SCAN on this structure."]}, "run_times": {"this_property": ["HSE06 single point with band energies (8 atoms, 80 k-points, bands at 3 k-points): 18 s on 16 vCPUs (Intel Xeon).", "r²SCAN+SOC single point with band energies (8 atoms, 80 k-points, with a search for the band edges over many further k-points): 11 s on 16 vCPUs (Intel Xeon).", "Together these used 7.7 vCPU-minutes.", "Of these, the runs added for a study of the band edges with spin–orbit coupling (methods run: r²SCAN+SOC) used 2.9 vCPU-minutes.", "A calculation may also rest on runs that weren't added for it."]}}